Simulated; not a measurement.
{"formula": "NaBa4B10O18BrF2", "space_group": "P2_1/c", "property": "electric field gradients and quadrupole couplings", "method": {"name": "r²SCAN", "program": "dft", "known_error": "In our tests on 74 crystals, 83 quadrupole couplings of various elements lay typically 10% from the measured ones, and within 25% four times in five, though small ones can be far off."}, "notes": ["The gradients are for atoms at rest. Vzz is the tensor's principal value of largest size. A coupling is the size of eQVzz/h, for the isotope's tabulated quadrupole moment Q (Stone, IAEA, INDC(NDS)-0833, 2021). A site's number counts its element's sites in the structure's order.", "The remaining notes are on the crystal's structure and ground state.", "The gap in r²SCAN is typically 20 to 30% too narrow, by our tests."], "caution": "Some of these results are doubtful; see the notes after them.", "values": {"sites": {"Na": {"Vzz_1e21_V_per_m2": -1.68, "asymmetry": 0.36, "isotope": "23Na", "quadrupole_coupling_size_MHz": 4.21, "highest_NQR_line_MHz": 2.15}, "Ba1": {"Vzz_1e21_V_per_m2": -6.0, "asymmetry": 0.29, "isotope": "137Ba", "quadrupole_coupling_size_MHz": 34.2, "highest_NQR_line_MHz": 17.4}, "Ba2": {"Vzz_1e21_V_per_m2": 11.0, "asymmetry": 0.51, "isotope": "137Ba", "quadrupole_coupling_size_MHz": 62.6, "highest_NQR_line_MHz": 32.6}, "B1": {"Vzz_1e21_V_per_m2": 0.52, "asymmetry": 0.65, "isotope": "11B", "quadrupole_coupling_size_MHz": 0.508, "highest_NQR_line_MHz": 0.271}, "B2": {"Vzz_1e21_V_per_m2": -0.61, "asymmetry": 0.78, "isotope": "11B", "quadrupole_coupling_size_MHz": 0.603, "highest_NQR_line_MHz": 0.33}, "B3": {"Vzz_1e21_V_per_m2": 2.58, "asymmetry": 0.16, "isotope": "11B", "quadrupole_coupling_size_MHz": 2.54, "highest_NQR_line_MHz": 1.27}, "B4": {"Vzz_1e21_V_per_m2": 2.52, "asymmetry": 0.09, "isotope": "11B", "quadrupole_coupling_size_MHz": 2.47, "highest_NQR_line_MHz": 1.24}, "B5": {"Vzz_1e21_V_per_m2": -0.46, "asymmetry": 0.45, "isotope": "11B", "quadrupole_coupling_size_MHz": 0.45, "highest_NQR_line_MHz": 0.233}, "O1": {"Vzz_1e21_V_per_m2": 9.67, "asymmetry": 0.47, "isotope": "17O", "quadrupole_coupling_size_MHz": 5.98, "highest_NQR_line_MHz": 1.73}, "O2": {"Vzz_1e21_V_per_m2": 7.51, "asymmetry": 0.1, "isotope": "17O", "quadrupole_coupling_size_MHz": 4.65, "highest_NQR_line_MHz": 1.39}, "O3": {"Vzz_1e21_V_per_m2": 7.84, "asymmetry": 0.3, "isotope": "17O", "quadrupole_coupling_size_MHz": 4.86, "highest_NQR_line_MHz": 1.43}, "O4": {"Vzz_1e21_V_per_m2": 9.33, "asymmetry": 0.14, "isotope": "17O", "quadrupole_coupling_size_MHz": 5.77, "highest_NQR_line_MHz": 1.73}, "O5": {"Vzz_1e21_V_per_m2": 9.13, "asymmetry": 0.71, "isotope": "17O", "quadrupole_coupling_size_MHz": 5.65, "highest_NQR_line_MHz": 1.57}, "O6": {"Vzz_1e21_V_per_m2": 9.57, "asymmetry": 0.51, "isotope": "17O", "quadrupole_coupling_size_MHz": 5.92, "highest_NQR_line_MHz": 1.7}, "O7": {"Vzz_1e21_V_per_m2": 9.46, "asymmetry": 0.67, "isotope": "17O", "quadrupole_coupling_size_MHz": 5.85, "highest_NQR_line_MHz": 1.64}, "O8": {"Vzz_1e21_V_per_m2": 7.74, "asymmetry": 0.82, "isotope": "17O", "quadrupole_coupling_size_MHz": 4.79, "highest_NQR_line_MHz": 1.31}, "O9": {"Vzz_1e21_V_per_m2": 7.66, "asymmetry": 0.35, "isotope": "17O", "quadrupole_coupling_size_MHz": 4.74, "highest_NQR_line_MHz": 1.39}, "Br": {"Vzz_1e21_V_per_m2": -9.07, "asymmetry": 0.18, "Vzz_axis": "at 87° to its shortest bond (to Ba)", "isotope": "79Br", "quadrupole_coupling_size_MHz": 67.7, "highest_NQR_line_MHz": 34.0}, "F": {"Vzz_1e21_V_per_m2": 1.81, "asymmetry": 0.91}}}, "structure": {"cell": {"a": 6.744, "b": 11.499, "c": 13.152, "beta": 118.98}, "sites": [["Na", "2a", 0, 0, 0], ["Ba", "4e", 0.3017, 0.0327, 0.8036], ["Ba", "4e", 0.3659, 0.2096, 0.5305], ["B", "4e", 0.0538, 0.2007, 0.1931], ["B", "4e", 0.1604, 0.7179, 0.7016], ["B", "4e", 0.2159, 0.7267, 0.5287], ["B", "4e", 0.2569, 0.0091, 0.2563], ["B", "4e", 0.483, 0.1907, 0.2855], ["O", "4e", 0.0404, 0.2497, 0.7915], ["O", "4e", 0.0562, 0.0679, 0.1968], ["O", "4e", 0.0771, 0.6983, 0.5735], ["O", "4e", 0.1525, 0.7302, 0.4142], ["O", "4e", 0.265, 0.2393, 0.1971], ["O", "4e", 0.2702, 0.6085, 0.7663], ["O", "4e", 0.3418, 0.6957, 0.2492], ["O", "4e", 0.4439, 0.7439, 0.6044], ["O", "4e", 0.4579, 0.0672, 0.3079], ["Br", "2c", 0, 0, 0.5], ["F", "4e", 0.339, 0.0578, 0.0222]], "relaxed_in": "r²SCAN", "starting_structure": "a measured one from the Crystallography Open Database"}, "ground_state": {"method": "r²SCAN", "program": "dft", "energy_above_hull_meV_per_atom": 0, "magnetic_order": "none"}, "notes_on_the_results": {"notes": ["By Löwdin's projections, Br's p orbital along the axis of Vzz holds 1.88 electrons, and the two across it 1.80 each on average. These counts move charge from anions to cations, so they compare only between sites with like neighbours, and to about 0.03 electron. In our tests an imbalance of under 0.2 electron followed the gradient poorly.", "Where the asymmetry is near 1, Vzz's sign and axis say little."]}, "run_times": {"this_property": ["r²SCAN single point with electric field gradients (72 atoms, 54 k-points): 29 s on 16 vCPUs (AMD EPYC).", "r²SCAN single point (72 atoms, 54 k-points): 56 s on 16 vCPUs (AMD EPYC).", "Together these used 23 vCPU-minutes."]}}